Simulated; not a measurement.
{"formula": "TiSbS2", "space_group": "C2/c", "property": "electric field gradients and quadrupole couplings", "method": {"name": "r²SCAN", "program": "dft", "known_error": "In our tests on 74 crystals, 83 quadrupole couplings of various elements lay typically 10% from the measured ones, and within 25% four times in five, though small ones can be far off."}, "notes": ["The gradients are for atoms at rest. Vzz is the tensor's principal value of largest size. A coupling is the size of eQVzz/h, for the isotope's tabulated quadrupole moment Q (Stone, IAEA, INDC(NDS)-0833, 2021).", "Spin–orbit coupling is left out, which can move the gradients at and beside Sb. In our tests it moved some heavy elements' by next to nothing, and Bi's in Bi₂Se₃ by over half."], "caution": "Some of these results are doubtful; see the notes after them.", "values": {"sites": {"Ti": {"Vzz_1e21_V_per_m2": -3.05, "asymmetry": 0.3, "isotope": "49Ti", "quadrupole_coupling_size_MHz": 18.2, "highest_NQR_line_MHz": 3.87}, "Sb": {"Vzz_1e21_V_per_m2": 28.8, "asymmetry": 0.1, "Vzz_axis": "towards a neighbouring S", "isotope": "121Sb", "quadrupole_coupling_size_MHz": 379, "highest_NQR_line_MHz": 113}, "S": {"Vzz_1e21_V_per_m2": 5.87, "asymmetry": 0.05, "isotope": "33S", "quadrupole_coupling_size_MHz": 9.85, "highest_NQR_line_MHz": 4.93}}}, "structure": {"cell": {"a": 16.838, "b": 3.375, "c": 5.965, "beta": 96.16}, "sites": [["Ti", "4c", 0.25, 0.25, 0], ["Sb", "4e", 0, 0.1409, 0.25], ["S", "8f", 0.1644, 0.2445, 0.305]], "relaxed_in": "r²SCAN", "starting_structure": "a calculated one from the Alexandria database"}, "ground_state": {"method": "r²SCAN", "program": "dft", "energy_above_hull_meV_per_atom": 89, "magnetic_order": "none"}, "notes_on_the_results": {"notes": ["By Löwdin's projections, Sb's p orbital along the axis of Vzz holds 0.76 electrons, and the two across it 1.06 each on average. These counts move charge from anions to cations, so they compare only between sites with like neighbours, and to about 0.03 electron. In our tests such counts followed large changes of a gradient, but not always those of about 10%.", "At Ti and S, a coarser mesh of k-points may change the gradient by up to a quarter, or by 0.04 × 10²¹ V/m² where it is small."]}, "run_times": {"this_property": ["r²SCAN single point with electric field gradients, 2 runs (8 atoms): 13 s (1,200 k-points) and 19 s (2,304 k-points) on 16 vCPUs (AMD EPYC).", "r²SCAN single point (8 atoms, 540 k-points): 8 s on 16 vCPUs (AMD EPYC).", "Together these used 11 vCPU-minutes."]}}